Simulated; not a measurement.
{"formula": "K2Ca3Si3O10", "space_group": "P-1", "property": "orbital make-up of the electronic states", "method": {"name": "r²SCAN, with Löwdin's projections of the states", "program": "our DFT code", "known_error": "In our tests on 61 crystals, our DFT code and VASP agreed within 0.05 eV on a centre and 1 point on a share nine times in ten, but another choice of orbitals often changes a share by 10 to 60% of itself, and typically moves a centre by 0.1 eV, or by 0.3 for an early metal's d and 0.7 for a metal's p."}, "notes": ["Our DFT code projects the states on free atoms' orbitals, made orthogonal by Löwdin's method, and our own script averages over energy, so counts and shares are approximate.", "A shell's centre is the mean energy of the middle 80% of its filled states, over all its element's atoms, and its marks are the means around their 10% and 90% points. Its count includes its share of the bonds, so a formally empty shell has one too.", "What a shell has below the lowest energy that is counted, as in the 2s bands of N, O and F, is left out, so its count can be short.", "Energies are from the valence-band top, and states are counted down to −12 eV, or −17 for K 3p. A shell may have gaps between its marks, so its centre is a mean and needn't be a level. Weight in a distant band can pull a mark far out, and the centre too.", "The shares of the highest filled and the lowest empty state are means over any states that are degenerate with them. Those within 0.3 eV can differ, since a flatter band nearby can outweigh that state.", "The empty d shell of Ca is projected on for the shares, and not for the counts.", "The d shell of Ca is wide enough to take in part of the neighbours' states, so its weight in the filled states can be too high.", "The remaining notes are on the crystal's structure and ground state.", "The gap in r²SCAN is typically 20 to 30% too narrow, by our tests."], "caution": "Some of these results are doubtful; see the notes after them.", "structure": {"cell": {"a": 5.665, "b": 7.389, "c": 11.895, "alpha": 85.73, "beta": 80.53, "gamma": 88.41}, "sites": [["K", "2i", 0.1687, 0.4411, 0.3507], ["K", "2i", 0.2788, 0.5401, 0.8749], ["Ca", "2i", 0.1727, 0.9713, 0.3609], ["Ca", "2i", 0.2093, 0.7447, 0.1251], ["Ca", "2i", 0.2695, 0.004, 0.8427], ["Si", "2i", 0.2469, 0.2292, 0.0796], ["Si", "2i", 0.3406, 0.3129, 0.6498], ["Si", "2i", 0.362, 0.7548, 0.59], ["O", "2i", 0.0812, 0.2386, 0.7042], ["O", "2i", 0.1069, 0.2165, 0.9697], ["O", "2i", 0.1199, 0.8316, 0.5499], ["O", "2i", 0.1295, 0.07, 0.1751], ["O", "2i", 0.2124, 0.4333, 0.125], ["O", "2i", 0.3248, 0.5369, 0.6355], ["O", "2i", 0.4198, 0.2454, 0.5208], ["O", "2i", 0.4641, 0.7503, 0.2693], ["O", "2i", 0.4665, 0.8113, 0.9604], ["O", "2i", 0.4646, 0.8536, 0.6863]], "relaxed_in": "r²SCAN", "starting_structure": "a calculated one from the Materials Project"}, "values": {"filled_shells": {"K 3p": {"electrons_per_atom": 6.0, "centre_eV": -12.05, "lower_mark_eV": -12.3, "upper_mark_eV": -11.7}, "Si 3p": {"electrons_per_atom": 0.9, "centre_eV": -4.21, "lower_mark_eV": -7.5, "upper_mark_eV": -2.3}, "O 2p": {"electrons_per_atom": 5.3, "centre_eV": -2.51, "lower_mark_eV": -5.4, "upper_mark_eV": -0.7}}, "shares_within_0.3_eV_of_the_valence_band_top_percent": {"O 2p": 96, "Ca 3d": 2, "the rest": 2}, "shares_within_0.3_eV_of_the_conduction_band_bottom_percent": {"O 2p": 4, "Ca 3d": 4, "Si 3p": 2, "the rest": 91}, "shares_of_the_highest_filled_state_percent": {"O 2p": 97, "Ca 3d": 1, "the rest": 2}, "shares_of_the_lowest_empty_state_percent": {"Ca 3d": 3, "O 2p": 2, "Si 3p": 1, "the rest": 94}}, "ground_state": {"method": "r²SCAN", "program": "our DFT code", "energy_above_hull_meV_per_atom": 0, "magnetic_order": "none"}, "notes_on_the_results": {"notes": ["The highest energy at which K 3p holds most of the states is −11.66 eV, and the next band begins 2.50 eV above that.", "The rest of the states lies in shells that aren't named, such as most elements' outer s, or in no orbital, as between the atoms. At the conduction-band bottom it is so large that the named shells are a poor description. Most metals' empty p shells aren't projected on, so their neighbours' counts and shares take in part of that weight."]}, "run_times": {"this_property": ["Our DFT code, r²SCAN single point with density of states, 2 runs (36 atoms, 60 k-points, 400-point k-mesh for the density of states): 1.9 min each on 16 vCPUs (AMD EPYC).", "Of these, the runs added for the analysis of the shells (methods run: r²SCAN) used 30 vCPU-minutes.", "Of these, the runs added for the analysis of the band edges (methods run: r²SCAN) used 30 vCPU-minutes.", "A calculation may also rest on runs that weren't added for it."]}}